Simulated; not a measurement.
{"material": "amorphous Sb₄₈Te₂₉Se₂₃", "nominal_atomic_percent": {"Sb": 48.0, "Se": 23.0, "Te": 29.0}, "how_its_cells_were_made": "A learned potential (a NEP) cooled 6 melts of about 100 atoms (starting temperature 1200 K) at 0.7 to 2.1 K/ps, under 0.3 GPa, and another, PET-MAD, annealed them. VASP, in r²SCAN+rVV10 without spin, then relaxed each glass's atoms and volume at 0 K. The melts were cooled under a load, which was chosen to bring six trial glasses near their measured densities. So fast a quench leaves more disorder than a real glass has, and the composition may really crystallise or unmix.", "cell": "Number 5 of 6. One cell's values scatter about the glass's.", "atoms_in_the_cell": {"Sb": 48, "Se": 23, "Te": 29}, "structure": {"method": "A learned potential's quench, last relaxed in r²SCAN+rVV10 by our DFT code.", "cubic_cell_side_angstrom": 14.87, "positions_angstrom": {"Sb": [[6.93, 1.75, 14.03], [9.41, 9.38, 10.26], [14.79, 12.06, 13.56], [0.88, 3.42, 8.34], [14.56, 0.3, 8.37], [13.15, 0.08, 0.19], [14.48, 9.11, 13.3], [9.48, 4.83, 7.06], [3.59, 6.89, 0.65], [14.8, 12.04, 10.68], [2.02, 0.8, 5.69], [1.58, 5.63, 10.28], [10.37, 13.43, 10.8], [9.79, 0.18, 2.85], [4.33, 5.0, 9.42], [7.2, 9.6, 13.0], [7.0, 3.53, 3.12], [12.72, 10.08, 11.17], [13.03, 5.75, 9.72], [10.68, 7.46, 13.22], [9.67, 3.95, 11.53], [8.08, 6.28, 3.2], [4.69, 6.95, 6.38], [0.32, 4.52, 13.82], [3.45, 2.08, 7.89], [11.79, 3.1, 4.3], [7.46, 10.48, 3.64], [14.43, 11.34, 2.18], [4.22, 3.65, 12.04], [9.21, 1.2, 12.3], [9.05, 13.38, 0.56], [7.67, 12.31, 8.07], [3.35, 10.42, 13.57], [4.64, 9.02, 9.52], [0.31, 0.82, 13.03], [7.28, 14.29, 3.98], [6.8, 6.09, 10.53], [1.25, 9.41, 7.61], [7.15, 0.83, 10.24], [7.15, 1.16, 6.27], [12.41, 10.47, 5.64], [14.1, 14.24, 4.66], [3.3, 12.69, 7.67], [12.32, 7.13, 3.5], [3.55, 10.07, 3.97], [1.62, 6.36, 2.67], [2.87, 3.78, 3.2], [1.85, 14.77, 1.65]], "Se": [[5.23, 8.13, 11.98], [8.65, 12.34, 5.11], [10.68, 8.83, 4.53], [9.23, 2.95, 5.16], [5.6, 10.48, 14.86], [8.88, 10.98, 1.47], [1.42, 2.99, 11.03], [13.37, 6.4, 12.15], [10.47, 5.5, 2.58], [14.47, 5.48, 1.26], [8.01, 6.61, 5.79], [4.99, 1.11, 11.95], [2.43, 12.85, 13.88], [13.4, 14.29, 10.58], [2.23, 6.25, 13.29], [12.98, 2.12, 13.47], [7.36, 9.24, 8.66], [12.42, 12.65, 3.33], [6.7, 4.66, 12.67], [5.54, 14.21, 7.64], [5.3, 11.81, 3.07], [8.25, 7.71, 14.36], [1.49, 12.65, 3.37]], "Te": [[5.04, 4.11, 1.11], [4.14, 11.75, 10.19], [2.07, 9.42, 1.03], [12.64, 5.34, 5.83], [14.54, 12.61, 7.13], [1.86, 6.9, 6.5], [9.14, 14.85, 7.88], [4.9, 7.6, 3.53], [5.01, 10.17, 6.47], [11.89, 3.15, 9.83], [9.06, 2.41, 1.26], [12.18, 0.92, 6.13], [14.36, 1.47, 2.36], [11.16, 11.72, 12.93], [2.2, 2.32, 14.58], [10.54, 11.4, 8.57], [7.54, 12.87, 11.04], [6.35, 14.07, 0.18], [13.42, 8.63, 7.73], [14.64, 9.4, 4.26], [3.87, 0.62, 3.57], [0.67, 3.25, 5.22], [2.38, 14.79, 9.57], [4.66, 4.16, 5.38], [7.37, 3.72, 8.7], [10.42, 6.99, 9.15], [1.65, 8.76, 10.36], [10.61, 4.77, 14.1], [12.27, 8.88, 0.3]]}}, "density": {"method": "The volume that VASP's r²SCAN+rVV10 gave after the learned potential's quench.", "known_error": "It was about 4% under the measured density in 32 chalcogenide glasses and films.", "g_per_cm3": 5.74}, "thermal_conductivity": {"method": "Calculated by the harmonic theory of Allen and Feldman, in r²SCAN+rVV10 without spin, by our plane-wave PAW DFT code. That relaxed the cell's atoms again at its volume, to 0.003 eV/Å, and found its force constants by perturbation theory, at 300 eV and Γ. They were interpolated to 4×4×4 wavevectors, with the long-ranged forces of the Born charges. A mode's diffusivity sums its couplings to the others by the heat flux, and we gave that sum's delta function a Gaussian's standard deviation of 0.29 meV, which is four spacings of the lower half of the modes. The modes have Bose–Einstein statistics, and the structure is frozen at every temperature. Anharmonicity, the long free paths of sound waves, any electrons' heat and a film's interfaces are left out.", "known_error": "It usually reads low, and it failed its check on changes. For about 35 chalcogenide glasses and films at room temperature, it gave a median of about 0.75 of the measured value, and 0.6 to 1.15 for eight in ten. Most bulk selenides read about 0.7, as did Ge₂Sb₂Te₅, the best-measured film, while one laboratory's films and two Te-rich glasses mostly read high. It followed the changes among bulk Ge–Ga–Se glasses, but among like tellurides it did worse than assuming none. Other temperatures are unchecked, and many such glasses soften or crystallise below 600 K.", "cautions": ["Some of these results are doubtful; see the notes after them."], "at_300_k_w_per_m_k": 0.174, "along_x_y_and_z_at_300_k_w_per_m_k": [0.155, 0.193, 0.176], "by_temperature_w_per_m_k": {"100 K": 0.161, "150 K": 0.169, "200 K": 0.172, "250 K": 0.174, "300 K": 0.174, "400 K": 0.175, "500 K": 0.176, "600 K": 0.176}, "notes_on_the_results": {"cautions": ["In this cell, some interpolated modes away from Γ are imaginary, and are left out.", "It had an imaginary mode of 3.6 cm⁻¹ at Γ, and was pushed along that and relaxed again."]}}, "dielectric_response": {"method": "Perturbation theory in r²SCAN+rVV10 by our DFT code, on one shifted k-point, with the ions' part from the harmonic modes at Γ. One soft mode can dominate that part in a cell.", "known_error": "These weren't checked against measurements, and defect levels in a quenched cell's gap can inflate them. In 99 chalcogenide cells the electronic constant was a median 6% above that of a method in VASP, and the static one 9%. In this cell, the program warned that the k-points may be too few for this response.", "electronic_dielectric_constant": 18.1, "static_dielectric_constant": 45.4, "mean_born_charges_e": {"Sb": 2.65, "Se": -2.63, "Te": -2.3}}, "notes_on_the_results": {"remarks": ["1 of the 6 melts showed Bragg peaks at first, and ended amorphous only when cooled again, faster."]}, "run_times": ["r²SCAN+rVV10 relaxation, perturbation theory with a field and Allen–Feldman sums in our DFT code (100 atoms): 5,929 s on 16 vCPUs (AMD EPYC)."]}